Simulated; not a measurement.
{"formula": "Ti6NbMn2", "space_group": "C2/m", "property": "magnetic ground state among collinear orders", "method": {"name": "r²SCAN", "program": "dft", "known_error": "On metals of V to Ni other than oxides and halides in our tests, it told rightly whether a magnet has a net moment or is an antiferromagnet in 82 of 96, made strong magnets' net moments 14% too large on average, and gave moments to 13 of 22 that have no magnetic order. Its competing phases and elements may have used any of our builds. Put on one zero, their energies agreed within 0.13 meV per atom in nine of ten, but about one magnetic run in fifty ended in another state."}, "structure": {"cell": {"a": 10.107, "b": 3.042, "c": 9.53, "beta": 108}, "sites": [["Ti", "4i", 0.0182, 0, 0.3291], ["Ti", "4i", 0.3148, 0, 0.1236], ["Ti", "4i", 0.3152, 0, 0.4188], ["Nb", "2a", 0, 0, 0], ["Mn", "4i", 0.3408, 0, 0.7839]], "relaxed_in": "r²SCAN", "starting_structure": "a calculated one from the Alexandria database"}, "values": {"magnetic_order": "none", "kind_of_order_is_decided_in_this_method": true, "net_moment_μB_per_formula_unit": 0.0}, "ground_state": {"method": "r²SCAN", "program": "dft", "energy_above_hull_meV_per_atom": 28}, "notes_on_the_results": {"notes": ["No lower state came from starting with parallel or opposed spins."]}}